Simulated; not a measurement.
{"formula": "Ni2H", "space_group": "P-3m1", "property": "orbital make-up of the electronic states", "method": {"name": "r²SCAN, with Löwdin's projections of the states", "program": "our DFT code", "known_error": "In our tests on 61 crystals, our DFT code and VASP agreed within 0.05 eV on a centre and 1 point on a share nine times in ten, but another choice of orbitals often changes a share by 10 to 60% of itself, and typically moves a centre by 0.1 eV, or by 0.3 for an early metal's d and 0.7 for a metal's p."}, "notes": ["Our DFT code projects the states on free atoms' orbitals, made orthogonal by Löwdin's method, and our own script averages over energy, so counts and shares are approximate.", "A shell's centre is the mean energy of the middle 80% of its filled states, over all its element's atoms, and its marks are the means around their 10% and 90% points. Its count includes its share of the bonds, so a formally empty shell has one too.", "Energies are from the Fermi level, and states are counted down to −12 eV. A shell may have gaps between its marks, so its centre is a mean and needn't be a level. Weight in a distant band can pull a mark far out, and the centre too.", "Densities of states are of both spins, and are converged to about 5%, except beside narrow peaks and in dips. Those at the Fermi level are averaged over about 0.1 eV, so beside a steep edge they take in its tail.", "The rest of the states lies in shells that aren't named, such as most elements' outer s, or in no orbital, as between the atoms. Most metals' empty p shells aren't projected on, so their neighbours' counts and shares take in part of that weight."], "caution": "The crystal's structure or ground state is in some doubt; see the notes after the results.", "values": {"filled_shells": {"Ni 3d": {"electrons_per_atom": 8.9, "centre_eV": -2.0, "lower_mark_eV": -4.0, "upper_mark_eV": -0.4}, "H 1s": {"electrons_per_atom": 1.2, "centre_eV": -8.2, "lower_mark_eV": -10.6, "upper_mark_eV": -4.1}}, "states_at_the_fermi_level_per_eV_per_atom": 1.11, "mean_states_per_eV_per_atom_in_ranges_from_the_fermi_level": {"−1.5 to 0 eV": 1.51, "−0.3 to 0 eV": 1.43, "0 to 0.3 eV": 0.68, "0 to 1.5 eV": 0.38}, "shares_at_the_fermi_level_percent": {"Ni 3d": 95, "H 1s": 1, "the rest": 4}, "states_at_the_fermi_level_per_eV_per_atom_of_its_element": {"Ni 3d": 1.58, "H 1s": 0.033}}, "structure": {"cell": {"a": 2.517, "c": 4.199}, "sites": [["Ni", "2d", "1/3", "2/3", 0.2605], ["H", "1a", 0, 0, 0]], "relaxed_in": "r²SCAN", "starting_structure": "a calculated one from the Materials Project"}, "ground_state": {"method": "r²SCAN", "program": "our DFT code", "energy_above_hull_meV_per_atom": 43, "magnetic_order": "antiferromagnetic"}, "notes_on_the_results": {"notes": ["Within 1.5 eV of the Fermi level the density of states, per eV and atom and averaged over about 0.1 eV, is highest (2.09) at −0.70 eV. It stays above half of that from −2.68 to +0.03 eV, which reaches beyond those 1.5 eV. Within 1.5 eV of the Fermi level it is lowest (0.21) at the upper end of that range.", "The remaining notes are on the crystal's structure and ground state.", "DFT often gives a metal weak moments that the real one lacks, so this one's may not be real."]}, "run_times": {"this_property": ["Our DFT code, r²SCAN single point with density of states (6 atoms, 1,280 k-points, 7,200-point k-mesh for the density of states, spin-polarised): 15 s on 16 vCPUs (AMD EPYC)."]}}